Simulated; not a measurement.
{"material": "anatase TiO₂ with 1 Ga for Ti and 1 P for Ti in 16 formula units, in the lowest arrangement found, stress-free", "wanted": "its permittivity, soft modes and gap, as a capacitor's dielectric", "series": ["anatase TiO₂ with 1 M for Ti and 1 P for Ti in 16 formula units, in the lowest arrangement found, stress-free: M changes", "anatase TiO₂ with 1 Ga for Ti in 16 formula units, made neutral, in the lowest arrangement found, stress-free: what makes it neutral changes", "anatase TiO₂ with 1 Ga for Ti and 1 M for Ti in 16 formula units, in the lowest arrangement found, stress-free: M changes", "anatase TiO₂ with n times 1 Ga for Ti and 1 P for Ti, in the lowest arrangement found, stress-free: the share changes"], "method": "Plane-wave PAW DFT in VASP 6.6.1 (a patched build, r10 and r13), at 0 K and without spin, in a neutral periodic cell, Ti₁₄GaPO₃₂. It has a cutoff of 600 eV, mostly the GW potentials, a correction for Pulay stress, and 4 k-points, moved a quarter of a step off Γ. The learned potential PET-MAD relaxed all 5 distinct arrangements of the added and missing atoms. It then searched for distortions from 184 shaken starts, and PBEsol relaxed its lowest 3 minima and went on from the lowest. The arrangements had two searches, of which the second and longer favoured symmetric ones, and replaced the first only if PBEsol put it 3 meV per formula unit lower. As the cell repeats, its added Ga and P atoms form endless rows of sites under 4 Å apart. Each functional relaxed the atoms and the lattice itself, and went on downhill wherever a vibration at Γ was unstable, alone or with a strain, whose stiffness was taken from the learned potential. So only distortions with this cell's period were tried. Force constants are by central differences: along all 141 directions in PBEsol, and along the soft and polar ones (24 in r²SCAN+rVV10 and 25 in the LDA) in the others, with PBEsol's between the rest. Optical permittivities and Born charges are by perturbation theory, which VASP doesn't have for meta-GGAs. So each permittivity that is labelled r²SCAN+rVV10 has that functional's structure and forces, but PBEsol's optical part and Born charges on that structure. For fields of 1 MV/cm, the atoms are relaxed at fixed strain under the field's forces on their zero-field Born charges, with the symmetry that the field leaves. Gaps are on a finer mesh through Γ. A hybrid's is for the r²SCAN+rVV10 structure, as PBEsol's gap there plus the hybrid's change from it on a coarse mesh. The dielectric-dependent hybrid is PBE0 with its share of exact exchange set to 1 over PBEsol's mean optical permittivity there. In r²SCAN+rVV10 the force on an atom of Ga has a numerical ripple as it crosses the real-space grid. That was measured by sliding the whole crystal rigidly, at one k-point, and taken off the force constants, though some of it remains in the structure and in the values in a field. ", "definitions": "Permittivities are relative and at fixed strain, for one domain with classical ions at 0 K, and have no part from moving walls, hopping defects or carriers. a, b and c are the conventional axes of the ideal anatase structure, as this cell deforms them. Where it shears them, values along a, b and c are along the three perpendicular directions that lie nearest to them. A mean is a third of the trace. A numerical range is for every force constant being 0.1 eV/Å² stiffer or softer, and a permittivity is given as over a value where a direction that carries a dipole is too flat to resolve. The permittivity between two fields is the change in electric displacement over the change in field, each applied to the relaxed cell. An axis's soft mode is the lowest transverse vibration that gives at least a tenth of the ions' permittivity along it, or else the one that gives most. Where several give about a tenth, a slight change in the forces can change which that is. A negative frequency is an imaginary one. A polar distortion is one that allows a polarisation which the ions on their ideal sites wouldn't, and may be only a dopant's off-centring. Shifts are from the nearest ideal sites, less the anions' mean shift. Their polarisation has no part from the electrons, and includes that of the atoms that move around a dopant or vacancy, which isn't ferroelectricity. Space groups hold within 0.012 Å, and coordinations are Hoppe's effective ones. A cell's framework is the bonds of the cations on Ti's sites, up to 1.3 times each one's mean length. The cell counts as its phase while it keeps most of the ideal framework's bonds, gains few others, and keeps roughly its shape, so it may be tilted, distorted, or rebuilt around a dopant.", "known_errors": ["Against measurements, where the first method is judged by marks that were set beforehand. In these checks alone, a cell with any polar distortion counts as having a 1/ε of 0, since none of the measured crystals is ferroelectric.", "1/ε of rutile, anatase, SnO₂ and GeO₂ at room temperature, in r²SCAN+rVV10, PBEsol and the LDA: 7 values are off by a mean 27%, 31% and 21%, or with signs −23%, −31% and −19% (mark 20%). That misses.", "1/ε of rutile, titanates and BaZrO₃ under 50 K, in r²SCAN+rVV10, PBEsol and the LDA: 6 values are off by a mean 32%, 49% and 31%, or with signs −27%, −49% and −2.7% (mark 20%). That misses.", "1/ε between undoped oxides or their axes, in r²SCAN+rVV10, PBEsol and the LDA: 20 changes are off by 23%, 24% and 26% of their mean size (mark 50%); the sign is right in 20, 20 and 20 of 20 (mark 80%). That passes. Scored again afterwards, with each polar cell's own permittivity: 20 changes are off by 24%, 26% and 26% of their mean size; the sign is right in 20, 19 and 20 of 20.", "1/ε with doping or alloying, in rutile, perovskites and MgO, where Al in rutile has only a sign, in r²SCAN+rVV10, PBEsol and the LDA: 7 changes are off by 132%, 122% and 136% of their mean size (mark 50%); the sign is right in 8, 5 and 7 of 10 (mark 80%). That misses. Scored again afterwards, with each polar cell's own permittivity: 7 changes are off by 62%, 72% and 63% of their mean size; the sign is right in 8, 6 and 7 of 10.", "SrTiO₃'s permittivity between ±1 MV/cm at room temperature, from a fit that is probably extrapolated, and which of two directions in rutile a field lowers more, in r²SCAN+rVV10, PBEsol and the LDA: 1 value is off by 39%, 54% and 17%, or with signs 39%, 54% and 17% (mark 30%); the sign is right in 1, 1 and 1 of 1 (mark 100%). That misses.", "Undoped oxides' soft modes at room temperature, in r²SCAN+rVV10, PBEsol and the LDA: 11 values are off by a mean 17%, 27% and 15%, or with signs −14%, −27% and −9% (mark 15%). That misses.", "Undoped oxides' lattice constants at room temperature, in r²SCAN+rVV10, PBEsol and the LDA: 12 values are off by a mean 0.2%, 0.3% and 1.2%, or with signs −0.2%, −0.3% and −1.2% (mark 0.5%). That passes.", "Undoped oxides' optical permittivity, which for the first method is PBEsol's on its structure, in r²SCAN+rVV10, PBEsol and the LDA: 7 values are off by a mean 15%, 16% and 15%, or with signs 15%, 16% and 15% (mark 10%). That misses.", "Undoped oxides' gaps, mostly optical ones, in HSE06, the dielectric-dependent hybrid, r²SCAN+rVV10, PBEsol and the LDA: 18 values are off by a mean 8%, 6%, 29%, 42% and 40%, or with signs −2.6%, 3.0%, −29%, −42% and −40% (mark 10%); 11 changes are off by 38%, 20%, 38%, 48% and 43% of their mean size (mark 50%); the sign is right in 10, 11, 10, 9 and 10 of 11 (mark 80%). That passes.", "A ferroelectric cell's permittivity is that of one frozen domain. So a dopant or strain that makes it more polar can lower it here, and yet raise it at room temperature, by bringing the Curie point nearer. No such permittivity has a check against measurements.", "A finer k-mesh moved a soft mode's force constant by up to 0.1 eV/Å² in rutile, anatase and SrTiO₃, which is about 3% of a permittivity of 100, and 30% of one of 1,000. Equivalent axes can differ by as much. Four cases were repeated whole on finer meshes, which moved their gaps by under 1%.", "In the first 63 repeats in Quantum ESPRESSO, with other potentials, PBEsol's 1/ε differed by a median 3%. Soft crystals differed more: KTaO₃'s permittivity was about 330 here and 2,500 there, and BaO's 109 and 75.", "A doped cell is one arrangement, and not an average over them. So the arrangement, and the cell's shape, can decide the sign of a change, and of a trend with the share.", "The learned potential slightly favours polar forms. Of the first 135 cells that were searched again from another seed, two ended lower, by 1 and 4 meV per formula unit. "], "doubts": ["Some of these results are doubtful; see the notes after them."], "static_permittivity_along_a_b_c": {"r²SCAN+rVV10": [48.3, 46.1, 22.7], "PBEsol": [52.8, 48.3, 24.0], "LDA": [42.4, 45.5, 22.3]}, "mean_static_permittivity": {"r²SCAN+rVV10": 39.0, "PBEsol": 41.7, "LDA": 36.8}, "optical_permittivity_along_a_b_c": {"PBEsol on the r²SCAN+rVV10 structure": [6.09, 6.49, 5.71], "PBEsol": [6.09, 6.47, 5.72], "LDA": [6.16, 6.53, 5.74]}, "along a (the most polarisable axis in PBEsol)": {"static_permittivity's_numerical_range": {"r²SCAN+rVV10": [47.5, 49.2], "PBEsol": [51.8, 53.9], "LDA": [41.8, 43.1]}, "permittivity_between_fields_of_±1_MV_per_cm": {"r²SCAN+rVV10": 47.7, "PBEsol": 52.0, "LDA": 42.3}, "polarisation_gained_in_each_field_uC_per_cm2": {"r²SCAN+rVV10": [4.11, 4.16], "PBEsol": [4.5, 4.54], "LDA": [3.64, 3.67]}, "energy_stored_in_each_field_J_per_cm3": {"r²SCAN+rVV10": [2.04, 2.07], "PBEsol": [2.23, 2.25], "LDA": [1.81, 1.83]}}, "soft_mode_along_a_b_c_per_cm": {"r²SCAN+rVV10": [245, 256, 319], "PBEsol": [147, 247, 299], "LDA": [245, 253, 326]}, "its_share_of_the_ions'_permittivity": {"r²SCAN+rVV10": [0.25, 0.12, 0.12], "PBEsol": [0.11, 0.17, 0.1], "LDA": [0.3, 0.16, 0.11]}, "the_cell's_lowest_and_highest_optical_vibration_per_cm": {"PBEsol": [56, 1037]}, "gap_eV": {"r²SCAN+rVV10": 2.51, "PBEsol": 2.12, "LDA": 2.09, "HSE06": 3.66, "dielectric-dependent hybrid": 3.6}, "dielectric-dependent_hybrid's_share_of_exact_exchange": 0.164, "space_group": {"r²SCAN+rVV10": "P1, with a polar distortion", "PBEsol": "P1, with a polar distortion", "LDA": "P1, with a polar distortion"}, "a_b_c_A": {"r²SCAN+rVV10": [3.805, 3.724, 9.626], "PBEsol": [3.8, 3.724, 9.656], "LDA": [3.76, 3.694, 9.576]}, "angles_deg": {"r²SCAN+rVV10": [89.9, 90.2, 89.9], "PBEsol": [89.9, 90.2, 89.9], "LDA": [89.9, 90.2, 90.0]}, "volume_per_formula_unit_A3": {"r²SCAN+rVV10": 34.1, "PBEsol": 34.15, "LDA": 33.26}, "mean_polar_shift_of_Ti_along_a_b_c_A": {"r²SCAN+rVV10": [-0.006, 0.01, 0.011], "PBEsol": [-0.006, 0.01, 0.011], "LDA": [-0.006, 0.007, 0.013]}, "polarisation_of_the_ions'_shifts_by_formal_charges_uC_per_cm2": {"r²SCAN+rVV10": 10.1, "PBEsol": 9.9, "LDA": 10.0}, "what_explains_them_in_r²SCAN+rVV10": {"by_element": {"Ti": {"mean_bond_A": 1.938, "shortest_bond_A": 1.746, "coordination": 5.8, "largest_shift_A": 0.18, "mean_PBEsol_born_charge_along_a_b_c_e": [5.99, 6.63, 5.37]}, "Ga": {"mean_bond_A": 1.933, "shortest_bond_A": 1.853, "coordination": 4.8, "largest_shift_A": 0.32, "mean_PBEsol_born_charge_along_a_b_c_e": [4.15, 2.93, 3.92]}, "P": {"mean_bond_A": 1.55, "shortest_bond_A": 1.521, "coordination": 4.0, "largest_shift_A": 0.48, "mean_PBEsol_born_charge_along_a_b_c_e": [5.0, 3.7, 4.7]}, "O": {"largest_shift_A": 0.61, "mean_PBEsol_born_charge_along_a_b_c_e": [-2.9, -3.11, -2.62]}}, "framework's_bonds": {"ideal": 96, "lost": 3, "new": 0}, "valence_edge": {"over_the_mean_potential_at_the_oxygen_cores_eV": 122.53, "elements'_shares": {"O": 0.96}}, "conduction_edge": {"over_the_mean_potential_at_the_oxygen_cores_eV": 125.03, "elements'_shares": {"Ti": 0.97}}}, "changes": {"from": "anatase TiO₂, stress-free", "1000 over the mean static permittivity": {"r²SCAN+rVV10": 4.6, "PBEsol": 4.7, "LDA": 4.8, "methods_agree_on_the_sign": "yes"}, "the permittivity between fields of ±1 MV/cm along the most polarisable axis": {"r²SCAN+rVV10": -9.6, "PBEsol": -10.6, "LDA": -10.8, "methods_agree_on_the_sign": "yes"}, "the gap, in eV": {"r²SCAN+rVV10": -0.04, "PBEsol": -0.02, "LDA": -0.02, "HSE06": -0.03, "dielectric-dependent hybrid": 0.1, "methods_agree_on_the_sign": "no"}}, "r²SCAN+rVV10_structure": {"cell_A": [[7.611, 0.004, -0.013], [0.004, 7.447, 0.008], [-0.017, 0.01, 9.626]], "fractional_positions": {"Ti": "0.0024 0.9978 0.9959; 0.2530 0.2638 0.4876; 0.9989 0.2414 0.2547; 0.9915 0.5003 0.0157; 0.2534 0.7511 0.5010; 0.0025 0.7541 0.2583; 0.5026 0.9980 0.9961; 0.7500 0.2483 0.4968; 0.5017 0.2475 0.2497; 0.7511 0.0006 0.7510; 0.5121 0.5001 0.9962; 0.7501 0.7515 0.4975; 0.4986 0.7492 0.2530; 0.7399 0.4997 0.7464", "Ga": "0.2513 0.0396 0.7591", "P": "0.1997 0.4926 0.7773", "O": "0.9799 0.9976 0.2075; 0.2452 0.3097 0.7075; 0.9993 0.2394 0.4557; 0.2528 0.0134 0.9581; 0.2525 0.9960 0.5696; 0.0001 0.2494 0.0458; 0.2500 0.2254 0.2880; 0.0021 0.0070 0.7948; 0.0113 0.4996 0.2127; 0.2461 0.6679 0.7047; 0.0000 0.7561 0.4587; 0.2476 0.4907 0.9361; 0.2497 0.4981 0.4798; 0.0192 0.7497 0.0458; 0.2502 0.7767 0.2970; 0.9975 0.4919 0.7985; 0.5153 0.9983 0.2042; 0.7567 0.2495 0.7041; 0.5021 0.2411 0.4546; 0.7527 0.9895 0.9551; 0.7484 0.9995 0.5410; 0.5083 0.2520 0.0425; 0.7497 0.2623 0.2916; 0.5022 0.0096 0.7930; 0.4834 0.4999 0.2079; 0.7557 0.7501 0.7058; 0.5010 0.7547 0.4576; 0.7573 0.5107 0.9675; 0.7473 0.4997 0.5425; 0.4901 0.7479 0.0420; 0.7496 0.7377 0.2930; 0.5179 0.4935 0.8009"}}, "notes_on_the_results": {"doubts": ["In r²SCAN+rVV10, PBEsol and the LDA the cell is polar, so its permittivity may be a frozen ferroelectric's, and far from that at room temperature."]}, "run_times": ["a search with the learned potential PET-MAD (48 atoms): 328 s on 16 vCPUs (AMD EPYC).", "a search with the learned potential PET-MAD (48 atoms): 276 s on 32 vCPUs (Intel Xeon).", "PBEsol relaxation in VASP, 4 runs (48 atoms): 218 to 841 s each on 32 vCPUs (AMD EPYC, Intel Xeon).", "PBEsol forces on displaced atoms in VASP, 11 runs (48 atoms): 1,363 to 2,769 s each on 32 vCPUs (AMD EPYC, Intel Xeon).", "r²SCAN+rVV10 relaxation in VASP, 2 runs (48 atoms): 1,015 to 1,219 s each on 32 vCPUs (AMD EPYC, Intel Xeon).", "PBEsol permittivity and Born charges by perturbation theory in VASP, 2 runs (48 atoms): 2,586 to 2,861 s each on 32 vCPUs (AMD EPYC, Intel Xeon).", "r²SCAN+rVV10 forces on displaced atoms in VASP, 9 runs (48 atoms): 710 to 1,913 s each on 32 vCPUs (AMD EPYC, Intel Xeon).", "r²SCAN+rVV10 forces on a crystal that slides across the grid in VASP, 4 runs (48 atoms): 406 to 2,974 s each on 16 vCPUs (AMD EPYC, Intel Xeon).", "r²SCAN+rVV10 relaxation under constant forces in VASP, 2 runs (48 atoms): 1,078 to 1,377 s each on 32 vCPUs (AMD EPYC).", "r²SCAN+rVV10 levels on a fine mesh in VASP (48 atoms): 1,318 s on 32 vCPUs (Intel Xeon).", "PBEsol relaxation under constant forces in VASP, 2 runs (48 atoms): 320 to 389 s each on 32 vCPUs (AMD EPYC, Intel Xeon).", "PBEsol levels on a fine mesh in VASP, 2 runs (48 atoms): 715 to 955 s each on 32 vCPUs (AMD EPYC).", "LDA relaxation in VASP (48 atoms): 325 s on 32 vCPUs (AMD EPYC).", "LDA forces on displaced atoms in VASP, 4 runs (48 atoms): 241 to 1,830 s each on 32 vCPUs (AMD EPYC, Intel Xeon).", "LDA permittivity and Born charges by perturbation theory in VASP (48 atoms): 1,279 s on 32 vCPUs (AMD EPYC).", "LDA relaxation under constant forces in VASP, 2 runs (48 atoms): 175 to 376 s each on 32 vCPUs (AMD EPYC, Intel Xeon).", "LDA levels on a fine mesh in VASP (48 atoms): 566 s on 32 vCPUs (Intel Xeon).", "HSE06 single point in VASP (48 atoms): 1,433 s on 32 vCPUs (Intel Xeon).", "dielectric-dependent hybrid single point in VASP (48 atoms): 1,156 s on 32 vCPUs (AMD EPYC)."]}